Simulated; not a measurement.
{"formula": "C6H6ClNO2", "space_group": "P2_1/m", "property": "spin–orbit splittings at the band edges", "method": {"name": "r²SCAN with spin–orbit coupling", "program": "dft", "known_error": "In our tests on 11 semiconductors with no atom heavier than tellurium, r²SCAN's split-off energies were typically 5% under the measured ones (in Carrier and Wei, arXiv:cond-mat/0403409), while its gaps are usually too narrow, and its spin splittings have had only one test against measurement (Sakano et al., arXiv:1205.3005)."}, "notes": ["The bands, and so the gap, were made self-consistent with spin–orbit coupling, with no atom moved.", "The crystal has an inversion, which with time reversal keeps every level twofold, so no band's spins are split.", "Coordinates of k are in the reciprocal axes of the conventional cell.", "The remaining notes are on the crystal's structure and ground state.", "In a crystal of molecules, the gap in r²SCAN+rVV10 was typically 35 to 45% narrower than by G₀W₀ in our tests."], "values": {"r²SCAN_gap_without_the_coupling_eV": 2.75, "r²SCAN_gap_with_the_coupling_eV": 2.74, "valence_top_at": "Γ", "conduction_bottom_at": "zone-boundary point k = (0.5, 0, 0)", "valence_spin_splitting_meV": 0, "valence_spin_splitting_coefficient_α_eV_Å": 0, "conduction_spin_splitting_meV": 0, "conduction_spin_splitting_coefficient_α_eV_Å": 0}, "structure": {"cell": {"a": 7.116, "b": 6.402, "c": 7.456, "beta": 99.59}, "sites": [["C", "2e", 0.0273, 0.25, 0.2631], ["C", "2e", 0.6359, 0.25, 0.2161], ["C", "2e", 0.6415, 0.25, 0.552], ["C", "2e", 0.7387, 0.25, 0.3907], ["C", "2e", 0.9181, 0.25, 0.0917], ["C", "2e", 0.9373, 0.25, 0.4145], ["H", "2e", 0.1809, 0.25, 0.277], ["H", "2e", 0.3987, 0.25, 0.6308], ["H", "2e", 0.4822, 0.25, 0.183], ["H", "2e", 0.6495, 0.25, 0.9455], ["H", "2e", 0.9777, 0.25, 0.9671], ["H", "2e", 1.0186, 0.25, 0.5517], ["O", "2e", 0.4538, 0.25, 0.5121], ["O", "2e", 0.7314, 0.25, 0.7063], ["N", "2e", 0.7279, 0.25, 0.0746], ["Cl", "2e", 0.2933, 0.25, 0.8457]], "relaxed_in": "r²SCAN+rVV10", "starting_structure": "a measured one from the Crystallography Open Database"}, "ground_state": {"method": "r²SCAN+rVV10", "program": "dft", "energy_above_hull_meV_per_atom": 196, "magnetic_order": "none"}, "notes_on_the_results": {"notes": ["Without the coupling, neither edge is a threefold level that lies clear of the other bands, so no split-off energy is given.", "The remaining notes are on the crystal's structure and ground state.", "Its volume ends 5% smaller than in the measured structure from which it began. The calculation leaves out thermal and zero-point expansion."]}, "run_times": {"this_property": ["r²SCAN single point (32 atoms, 30 k-points): 9 s on 4 vCPUs (AMD EPYC).", "r²SCAN single point (32 atoms, 120 k-points): 11 s on 16 vCPUs (AMD EPYC).", "r²SCAN single point with band energies, 3 runs (32 atoms, 30 k-points): from 7 s (bands at 21 k-points) to 13 s (bands at 89 k-points) on 16 vCPUs, summing to 30 s.", "r²SCAN+SOC single point with band energies (32 atoms, 30 k-points, with a search for the band edges over many further k-points): 14 s on 16 vCPUs (AMD EPYC).", "Together these used 15 vCPU-minutes."]}}